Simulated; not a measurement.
{"formula": "YAuTe2", "space_group": "Cc", "property": "Bader charges", "method": {"name": "r²SCAN+rVV10, with Bader's analysis of the density", "program": "our DFT code", "known_error": "In our tests on over 100 crystals, our DFT code's and VASP's mean charges of an element differed by 0.01 e in the median, and by about 0.3 e at most, in perchlorates, where our DFT code's match a calculation with all the electrons."}, "notes": ["Sites are numbered by element in the order of the structure's list, and are given only where an element's atoms differ by 0.05 e or more.", "A Bader charge is not an oxidation state: in a salt it's usually smaller, and in an alloy it also counts how the atoms share the space.", "Our own script averages the atoms' charges, and gives any maximum of the density on a bond between two like atoms of a non-metal or metalloid to those atoms.", "The values leave out spin–orbit coupling.", "The remaining notes are on the crystal's structure and ground state.", "Without spin–orbit coupling, a narrow gap in r²SCAN+rVV10 of a compound of Sb, Te, Hg or Tl can be too wide as well as too narrow.", "With spin–orbit coupling a gap in r²SCAN+rVV10 is usually too narrow, so it needn't be nearer the real one than the gap without."], "caution": "The crystal's structure or ground state is in some doubt; see the notes after the results.", "structure": {"cell": {"a": 8.891, "b": 8.665, "c": 7.703, "beta": 125.65}, "sites": [["Y", "4a", 0, 0.1185, 0], ["Au", "4a", 0.2595, 0.1286, 0.8663], ["Te", "4a", 0.2272, 0.1515, 0.4883], ["Te", "4a", 0.223, 0.4003, 0.0093]], "relaxed_in": "r²SCAN+rVV10", "starting_structure": "a calculated one from the Alexandria database"}, "values": {"mean_charges_e": {"Y": 1.85, "Au": -0.4, "Te": -0.73}, "charges_of_unlike_sites_e": {"Te1": -0.62, "Te2": -0.84}, "mean_basin_volumes_Å3": {"Y": 16.0, "Au": 27.9, "Te": 38.4}}, "ground_state": {"method": "r²SCAN+rVV10", "program": "our DFT code", "energy_above_hull_meV_per_atom": 91, "magnetic_order": "none"}, "notes_on_the_results": {"notes": ["The remaining notes are on the crystal's structure and ground state.", "Another structure of this formula, one from Alexandria in space group Cm, lies 47 meV per atom below the crystal."]}, "run_times": {"this_property": ["Our DFT code, r²SCAN+rVV10 single point with Bader charges (8 atoms, 144 k-points): 77 s on 4 vCPUs (Intel Xeon)."]}}